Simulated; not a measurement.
{"formula": "Au4Ga2Sn", "space_group": "R-3m", "property": "Mössbauer parameters", "of": {"nucleus": "119Sn"}, "method": {"name": "r²SCAN", "program": "dft", "known_error": "In our tests its isomer shifts missed 27 measured ones by 0.12 mm/s on average, and its splittings were typically a quarter off, and too large for tin(II)."}, "notes": ["The parameters are for atoms at rest. Velocities are for the γ ray of 23.87 keV. The splitting has the sign of eQVzz, for the excited level's tabulated quadrupole moment Q of −132 mb (Stone, IAEA, INDC(NDS)-0833, 2021).", "The isomer shift is against CaSnO₃ or SnO₂, from the density at the nucleus by a straight line that is fitted to the measured shifts of 27 sites. How well it ranks similar crystals hasn't been tested.", "Spin–orbit coupling is left out, which can move the gradients at and beside Au and Sn. In our tests it moved some heavy elements' by next to nothing, and Bi's in Bi₂Se₃ by over half."], "structure": {"cell": {"a": 4.241, "c": 27.56}, "sites": [["Au", "6c", 0, 0, 0.1061], ["Au", "6c", 0, 0, 0.3861], ["Ga", "6c", 0, 0, 0.201], ["Sn", "3a", 0, 0, 0]], "relaxed_in": "r²SCAN", "starting_structure": "a calculated one from the Alexandria database"}, "values": {"sites": {"Sn": {"isomer_shift_mm_per_s": 1.99, "quadrupole_splitting_mm_per_s": 0.4, "Vzz_1e21_V_per_m2": -4.8, "asymmetry": 0, "Vzz_axis": "along c (towards a neighbouring Au)"}}}, "ground_state": {"method": "r²SCAN", "program": "dft", "energy_above_hull_meV_per_atom": 62, "magnetic_order": "none"}, "notes_on_the_results": {"notes": ["By Löwdin's projections, Sn's valence shell holds 1.65 s and 2.82 p electrons, of which the p orbital along the axis of Vzz holds 1.01 electrons, and the two across it 0.91 each on average. These counts move charge from anions to cations, so they compare only between sites with like neighbours, and to about 0.03 electron. In our tests an imbalance of under 0.2 electron followed the gradient poorly. In a few test crystals an s electron was worth about +3.6 mm/s of shift, and a p electron −0.4."]}, "run_times": {"this_property": ["r²SCAN single point with electric field gradients (7 atoms, 3,267 k-points): 13 s on 16 vCPUs (AMD EPYC).", "r²SCAN single point with electric field gradients (7 atoms, 1,350 k-points): 14 s on 4 vCPUs (AMD EPYC).", "r²SCAN single point (7 atoms, 722 k-points): 19 s on 4 vCPUs (AMD EPYC).", "Together these used 5.7 vCPU-minutes."]}}